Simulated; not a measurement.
{"formula": "Ba3V2O8", "space_group": "R-3m", "property": "the optical frequencies, with the atoms that move in each", "method": {"name": "lattice dynamics at Γ, starting from the crystal as relaxed in r²SCANh", "program": "our DFT code", "run_in": "r²SCANh", "as_run": ["Our DFT code calculated the vibrations at Γ by perturbation theory in r²SCANh, for the relaxed crystal. The force constants come from a coarser k-mesh than usual, and are corrected by the change that r²SCAN shows between the two."], "in_general": "The harmonic frequencies at the zone centre of the primitive cell are calculated in the ground state's own method and magnetic order, for a metal or an insulator. They leave out the longitudinal shift, anharmonicity and the rest of the zone, so they can't show that a crystal is stable. Against 15 or more crystals' measurements, r²SCAN's and HSE06's highest frequency was typically 2 or 3% off, more if soft. Our DFT code gives the force constants, or VASP the forces on displaced atoms, from which our own scripts take them. The scripts impose the crystal's symmetry and the acoustic sum rule, and find the modes."}, "notes": ["Our DFT code calculated the vibrations at Γ by perturbation theory in r²SCANh, for the relaxed crystal. The force constants come from a coarser k-mesh than usual, and are corrected by the change that r²SCAN shows between the two."], "structure": {"cell": {"a": 5.78, "c": 21.299}, "sites": [["Ba", "3a", 0, 0, 0], ["Ba", "6c", 0, 0, 0.2051], ["V", "6c", 0, 0, 0.4071], ["O", "6c", 0, 0, 0.3278], ["O", "18h", 0.1606, 0.8394, 0.5658]], "relaxed_in": "r²SCANh", "starting_structure": "a measured one from the Crystallography Open Database"}, "values": {"lowest_optical_vibration_at_Γ_in_cm⁻¹": 43, "highest_vibration_at_Γ_without_the_longitudinal_shift_in_cm⁻¹": 890}, "notes_on_the_results": {"notes": ["Optical vibrations at Γ in cm⁻¹, each with the element that has the largest share of its kinetic energy: 43 (×2, 67% Ba), 96 (100% O), 103 (×2, 97% Ba), 104 (×2, 51% Ba), 108 (93% Ba), 119 (100% O), 130 (×2, 58% O), 138 (100% Ba), 163 (36% Ba), 169 (×2, 77% O), 171 (×2, 98% O), 182 (50% V), 334 (×2, 100% O), 353 (×2, 91% O), 364 (×2, 81% O), 383 (79% O), 387 (×2, 79% O), 427 (91% O), 804 (×2, 64% O), 809 (×2, 63% O), 836 (72% O), 860 (64% O), 880 (100% O), 890 (95% O). In a polar crystal these are the transverse frequencies.", "Each element's frequency in cm⁻¹, if one of its atoms moved in every primitive cell, all in step, with the other atoms held, as a root mean square over sites and directions: Ba 101, V 528 and O 479. The root mean square of all the frequencies at Γ, with the three acoustic ones as zero, is 432 cm⁻¹."]}, "run_times": {"this_calculation": ["Our DFT code, r²SCANh DFPT Γ-point phonons with their ground state (13 atoms, 25 k-points): 11 min on 16 vCPUs (Intel Xeon).", "Our DFT code, r²SCAN DFPT Γ-point phonons with their ground state, 2 runs (13 atoms): 8 s (25 k-points) and 11 s (4×4×4 k-mesh) on 16 vCPUs (AMD EPYC).", "Together these used 3.1 vCPU-hours."]}}